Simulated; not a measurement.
{"formula": "ZnScMo3O8", "space_group": "Cc", "property": "effective masses", "method": {"name": "r²SCAN+U without spin–orbit coupling or phonons, as the bare bands' conductivity masses, averaged over each edge's carriers at 300 K", "program": "The DFT code and BoltzTraP2 26.3.1"}, "notes": ["A carrier's mass is the harmonic mean over directions.", "The distance to the next band is the least at one k-point, among the states within 0.1 eV of the edge.", "The moments are held in their order, which a real crystal may have lost at 300 K. Another order, even of nearly the same energy, can halve or double a heavy mass.", "Values are capped at 50 mₑ. A heavier mass is only rough, and the interpolation's noise can make it far too light.", "These masses can depend strongly on the U, and with the same U two codes differed by a quarter in one of our tests. Real carriers in such a crystal may hop as small polarons, which are left out.", "The remaining notes are on the crystal's structure and ground state.", "The gap in r²SCAN+U may be too narrow, but a U on Mo or W can also open a gap in a crystal that is really a metal.", "r²SCAN+U can choose the wrong magnetic order, or give one to a crystal that really has none.", "With a U, an order of the d orbitals can distort a crystal far more than it really does."], "caution": "Some of these results are doubtful; see the notes after them.", "values": {"electron_mass_mₑ": 4.2, "electron_masses_by_direction_mₑ": {"along a": 1.4, "along c": "over 50", "along b": "over 50"}, "electron_density_of_states_mass_mₑ": 7.0, "effective_density_of_conduction_states_at_300_K_per_cm3": 4.6e+20, "distance_to_the_next_conduction_band_of_its_spin_eV": 0.0, "hole_mass_mₑ": 6.5, "hole_masses_by_direction_mₑ": {"at 2° from a": 2.4, "at 2° from the normal to the ab plane": 47, "along b": "over 50"}, "hole_density_of_states_mass_mₑ": 11, "effective_density_of_valence_states_at_300_K_per_cm3": 8.9e+20, "distance_to_the_next_valence_band_of_its_spin_eV": 0.0}, "structure": {"cell": {"a": 6.078, "b": 10.665, "c": 9.732, "beta": 90.52}, "sites": [["Zn", "4a", 0, 0.165, 0], ["Sc", "4a", 0.0054, 0.1682, 0.6017], ["Mo", "4a", 0.2354, 0.4203, 0.8175], ["Mo", "4a", 0.2381, 0.0865, 0.3234], ["Mo", "4a", 0.4983, 0.1624, 0.8185], ["O", "4a", 0.0055, 0.3304, 0.7179], ["O", "4a", 0.2202, 0.2489, 0.4521], ["O", "4a", 0.2516, 0.0876, 0.7195], ["O", "4a", 0.2538, 0.4144, 0.2208], ["O", "4a", 0.2745, 0.26, 0.9446], ["O", "4a", 0.4829, 0.484, 0.9534], ["O", "4a", 0.4837, 0.3296, 0.7009], ["O", "4a", 0.4905, 0.0005, 0.9324]], "relaxed_in": "r²SCAN+U (U = 2.7 eV on Mo)", "starting_structure": "a calculated one from the Materials Project"}, "ground_state": {"method": "r²SCAN+U", "program": "dft", "energy_above_hull_meV_per_atom": 63, "magnetic_order": "antiferromagnetic", "kind_of_order_is_decided_in_this_method": false}, "notes_on_the_results": {"notes": ["Electrons: 1.45 mₑ along a, 72 along c and 170 along b, with a harmonic mean of 4.23. Their density-of-states mass, with all bands and valleys, is 6.98 mₑ. At the edge's own wavevector, the next band of its spin lies 0.05 eV higher. Among the states within 0.1 eV of the edge, that vertical distance falls to zero.", "Holes: 2.35 mₑ at 2° from a, 46.9 at 2° from the normal to the ab plane and 92 along b, with a harmonic mean of 6.55. Their density-of-states mass, with all bands and valleys, is 10.8 mₑ. Two bands of one spin meet at the edge.", "The magnetic cell is twice as large as the crystal's primitive cell. That folds the bands, so the next band can be the same one, brought from another wavevector.", "The remaining notes are on the crystal's structure and ground state.", "The crystal's relaxation began in space group P6_3mc with 26 atoms in the primitive cell, and didn't keep that symmetry.", "The magnetic order is undecided, since the lowest states are too close to rank with confidence.", "Against the structure on which the magnetic orders were first compared, the lowest one's relaxation strains the crystal by up to 2.9% and shifts atoms by up to 0.06 Å.", "A U works against bonds between atoms of Mo or W, and favours moments in their place: in our tests with r²SCAN, it removed the pairs of MoO₂'s measured structure, and took the real La₂Mo₂O₇ from 9 to 67 meV per atom above the hull. Here such atoms have moments and lie near enough to bond, so those moments, the structure and any gap may be false, and the crystal may seem more stable than it is."], "on_the_method": {"known_error": "We have no test on magnets or on bands as narrow as its electrons' and holes', whose masses depend strongly on the functional and the U, and whose real carriers often hop as small polarons."}}, "run_times": {"this_property": ["r²SCAN+U single point with band energies, 8 runs (52 atoms, 60 k-points, spin-polarised): from 99 s (bands at 1 k-point) to 7.8 min (bands at 259 k-points) on 16 vCPUs (AMD EPYC), summing to 42 min.", "BoltzTraP2, band interpolation and Boltzmann transport (52 atoms, 24 bands, 474 irreducible k-points): 7 s on 4 vCPUs (AMD EPYC).", "Together these used 11 vCPU-hours."]}}